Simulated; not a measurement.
{"formula": "Ag2MnSnS4", "space_group": "I-42m", "property": "magnetic ordering temperature, exchange couplings and magnons", "method": {"name": "r²SCAN fit to collinear orders' energies, with a classical Monte Carlo", "program": "The DFT code and UppASD 6.0.2", "known_error": "On insulators in our tests, it came within a quarter of the measured ordering temperature for 8 of 17, and was mostly too high."}, "notes": ["These values belong to the calculated collinear order, which may well not be the real one, and another order would have others.", "The couplings are from the energies of collinear orders, with the relaxed crystal held. 12 runs were made, in cells of up to 32 atoms. The k-meshes have 24 to 75 points.", "The Curie–Weiss temperature is much rougher than an ordering temperature, and can have the wrong sign where couplings compete.", "A coupling's neighbours are the number of such pairs that an atom of its first site has, on average.", "With the same couplings, quantum spins S would have mean-field and Curie–Weiss temperatures (S + 1)/S times as large as these classical ones.", "For Cr, Mn, Fe and Ni, r²SCAN's couplings are about 1.2 to 2.2 times too strong (judging by Alaei et al., arXiv:2504.15764). Classical spins order too low, which partly hides that in the temperature.", "The values leave out spin–orbit coupling.", "The remaining notes are on the crystal's structure and ground state.", "r²SCAN can choose the wrong magnetic order, or give one to a crystal that really has none."], "caution": "Some of these results are doubtful; see the notes after them.", "structure": {"cell": {"a": 5.613, "c": 11.971}, "sites": [["Ag", "4d", 0, 0.5, 0.25], ["Mn", "2a", 0, 0, 0], ["Sn", "2b", 0, 0, 0.5], ["S", "8i", 0.2502, 0.2502, 0.1165]], "relaxed_in": "r²SCAN", "starting_structure": "a calculated one from the Alexandria database"}, "values": {"neel_temperature_K": 16, "mean_field_temperature_K": 34, "curie_weiss_temperature_K": -51, "model_keeps_the_order": null, "magnon_bandwidth_meV": null, "mean_spins_with_what_they_induce_μB": {"Mn": 5.0}, "chief_couplings": [{"pair": "Mn–Mn", "distance_Å": 5.61, "neighbours": 4, "spins": "half opposed", "J_meV": -0.75}, {"pair": "Mn–Mn", "distance_Å": 7.18, "neighbours": 8, "spins": "half opposed", "J_meV": -0.16}, {"pair": "Mn–Mn", "distance_Å": 7.94, "neighbours": 4, "spins": "opposed", "J_meV": -2.23}]}, "ground_state": {"method": "r²SCAN", "program": "dft", "energy_above_hull_meV_per_atom": 13, "magnetic_order": "antiferromagnetic"}, "notes_on_the_results": {"notes": ["They are fitted to E = −Σ J e·e over pairs of unit vectors, so a positive J favours parallel spins. There are 3 couplings, out to 7.9 Å, which take in those of longer bonds. The fit misses the energies by 0.17 meV per spin, where those energies span 11 meV per spin. So large a misfit could hide weak couplings that matter, so the results are rough.", "All of one atom's couplings add up to: Mn +8.91 meV. In such a sum each counts as positive where it favours this order. In the model, parallel spins lie 11 meV per spin above this order, with the structure held.", "Cooled in UppASD, the model ends in a spiral or canted state, 0.01 meV per spin below this order. That gain is 0.2% of the cooled state's energy. In that state the Mn–Mn pairs at 7.18 Å that are parallel in this order have a mean cosine of 0.00, and the Mn–Mn pairs at 7.18 Å that are opposed in this order have a mean cosine of −0.06. The gain is under twice what the fit misses its own energies by, so it doesn't show which state is really lower.", "In a classical Monte Carlo (UppASD) the cooled state orders at 16 K, against 34 K in mean field. That state isn't the collinear order that was calculated, but is nearly level with it and has no net moment either, so its temperatures are taken for the crystal's. In one direction its order has next to no stiffness, since its layers or chains are hardly coupled or since couplings cancel, and a lone layer or chain of such spins never quite orders. So the Monte Carlo's figure is only an estimate: the temperature at which the order spreads across the finite sample that was simulated, or across one of its layers. Whether and where the real crystal orders would depend on its anisotropy and on quantum fluctuations, which are left out.", "The remaining notes are on the crystal's structure and ground state.", "The crystal lies 13 meV per atom above another structure of this formula, one built by analogy with a form of Ag₂ZnSnS₄, in space group I-4.", "Without a U, the gap in r²SCAN of a compound with moments on an open d shell can be several times too narrow."]}, "run_times": {"this_property": ["r²SCAN single point, 8 runs (spin-polarised): from 14 s (16 atoms, 64 k-points) to 63 s (32 atoms, 36 k-points) on 16 vCPUs (AMD EPYC), summing to 4.3 min.", "r²SCAN single point, 4 runs (16 atoms, spin-polarised): from 28 s (75 k-points) to 32 s (48 k-points) on 4 vCPUs (AMD EPYC), summing to 2.0 min.", "UppASD, classical Heisenberg Monte Carlo temperature scan with the model's ground state and spin waves (2 spins and 16 couplings per cell, supercells of some thousands of spins): 2.3 min on 16 vCPUs (AMD EPYC).", "Together these used 1.9 vCPU-hours."]}}